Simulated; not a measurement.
{"series": "Guests making the same hops into vacancies of amorphous Ni₅₀Zr₅₀, in which only the guest changes", "guest": "Be", "host": "amorphous Ni₅₀Zr₅₀", "what": "One Be atom on a site of Ni or Zr, hopping into a vacancy of that site's element beside it. A real glass needn't diffuse by vacancies, which can close up, above all when it's warm.", "method": "Plane-wave PAW DFT in our DFT code, in neutral cells at the host's own lattice, with a Gaussian smearing of 0.1 eV and no vibrational terms. r²SCAN relaxed the atoms to about 0.025 eV/Å, and ran climbing-image elastic bands to 0.06, at the one k-point (¼, ¼, ¼) and without the program's default test that a top has only one unstable direction. Its energies are single points with a search for lower electronic states, on a shifted 2×2×2 mesh, with a smooth cutoff centred on 510 eV, and are extrapolated to no smearing. PBEsol and RPBE have the same structures, scaled to the host's volume in that functional, with no relaxation or search of their own, so a very low barrier can come out negative. They start from r²SCAN's state, or for a foreign guest from V to Ni afresh, with a moment on it.", "search": "The learned potential PET-MAD-S 1.6 tried 96 random vacancies, each with up to three of its nearest like atoms. 54 stayed open at both ends of a hop with a barrier, and each took its easiest such hop. r²SCAN ran 12 of them for the host's own atom, and these are among those that it confirmed. So they aren't a fair sample of all its sites, and probably favour that atom over a guest. A guest starts from that atom's band. The potential also relaxed three bowed paths for it, and r²SCAN ran the lowest that went another way, if that was about as low. Other neighbours' hops, and the vacancy's way back round the guest, weren't tried.", "definitions": "The substitution energy is that of exchanging a host atom for the guest, with both elements as reservoirs. It and the binding count from any lower state to which the host relaxed once its atom was put back (host_settled_by_eV). A vacancy's formation energy is against its own element too. The binding is positive where the guest makes the vacancy cheaper to form. The barrier is the path's top over its start. The activation over the host's own atom is the guest's barrier, less that atom's on the same hop and less the binding. An element's reference is its crystal, relaxed in each functional: hexagonal close-packed Be; face-centred cubic Ni (μB an atom: 0.7 in r²SCAN, 0.6 in PBEsol, 0.7 in RPBE); hexagonal close-packed Zr. A rate is (kT/h) exp(−barrier/kT), with that prefactor assumed, for a guest that is already at the start. It ignores the hop back, and so is no rate of diffusion. Neighbours lie within 0.45 Å of the sum of the two covalent radii. Charges and volumes are Bader's, and are null where the program warned of unstable basins at or beside the guest, and for Be, whose charges proved erratic. Moments are Hirshfeld's, and in a host that is otherwise no magnet a small one on the cell alone may be an artefact. atoms_near lists those within 3.6 Å of the guest, by their x, y and z from it in Å. band is at the one k-point, and gives each image's distance of the guest from its start in Å, and its energy in eV. Of the other bands, an unfinished one was usually stopped as too high, so its top is no saddle, and one to no well ends under 0.05 eV below its top. band's_warnings are the program's own codes. estimated_change_at_a_relaxed_volume_eV comes from the pressures and the bulk modulus, and isn't included in any value.", "lab_check": "This missed its check. In 14 cases in glasses of metals alone, changes between guests in the main method's mean activation over the host's own atom were set against those in measured activation energies of diffusion (Hahn et al., 1987; Dörner and Mehrer, 1991; Sharma et al., 1994; Faupel et al., 2003). They were off by a mean of 0.28 eV, or 99% of their measured size, and 3 of the 6 over 0.3 eV had the right sign. No barrier, binding, substitution energy or vacancy's energy was checked by itself.", "known_errors": "Sites differ, and one guest's barriers in one host scatter by a median 60% of their mean. A missed path leaves a barrier too high. Twice as many bowed paths from another seed moved 48 barriers by a mean of 0.000 eV (0.0% of their mean size). Going from the one k-point to the mesh moved 1309 barriers of voids and vacancies by a mean of 0.05 eV (5% of their mean size), and a 3×3×3 mesh then moved 16 voids' barriers by a mean of 0.02 eV (1% of their mean size). VASP's r²SCAN, on the same structures, differed from 23 barriers by a mean of 0.005 eV (0.5% of their mean size). The test of a top's order left 13 voids' barriers unchanged, 12 of them in metallic glasses. Three more, in trial cells of nitrides, gave no comparison, as the repeat found a lower start. No larger cell was tried.", "the_host": {"cells": "3 periodic cells with no surface, chosen from four or five for a low energy and no strong Bragg peak, though so small a cell can be partly ordered or demixed. Learned potentials quenched them from the melt (NEP89, under 1 GPa, at about 1, 20 and 30 K/ps). The learned PET-MAD-S 1.6 annealed each briefly and kept whichever of 380 or more local disturbances, swaps of unlike atoms among them, lowered it, and r²SCAN relaxed it to about zero stress. Such a glass can still settle further, and a deposited film can be more porous, less pure or crystalline.", "atoms_in_a_cell": {"Ni": 50, "Zr": 50}, "in_r²SCAN_without_spin": {"density_g_cm3": 7.52, "one_cell's_rough_bulk_modulus_GPa": 140, "states_at_the_Fermi_level_per_eV_and_atom": 0.84, "mean_Bader_charges_e": {"Ni": -1.28, "Zr": 1.28}}}, "over_the_hops": {"on_Ni_sites": {"substitution_energy_eV": {"count": 2, "mean": {"r²SCAN": 0.88, "PBEsol": 0.93, "RPBE": 0.89}, "r²SCAN's_range": [0.78, 0.97], "r²SCAN's_standard_error": 0.09, "methods'_agreement_beyond_0.05_eV": {"on_each_member's_sign": {"agree": 2, "disagree": 0}, "on_each_pair's_order": {"agree": 1, "disagree": 0}}}, "binding_to_the_vacancy_eV": {"count": 2, "mean": {"r²SCAN": -0.03, "PBEsol": -0.06, "RPBE": -0.05}, "r²SCAN's_range": [-0.15, 0.09], "r²SCAN's_standard_error": 0.12, "methods'_agreement_beyond_0.05_eV": {"on_each_member's_sign": {"agree": 2, "disagree": 0}, "on_each_pair's_order": {"agree": 1, "disagree": 0}}}, "barrier_eV": {"count": 2, "mean": {"r²SCAN": 0.5, "PBEsol": 0.5, "RPBE": 0.48}, "r²SCAN's_range": [0.19, 0.8], "r²SCAN's_standard_error": 0.3, "methods'_agreement_beyond_0.05_eV": {"on_each_member's_sign": {"agree": 2, "disagree": 0}, "on_each_pair's_order": {"agree": 1, "disagree": 0}}}, "activation_over_the_host's_own_atom_eV": {"count": 2, "mean": {"r²SCAN": 0.14, "PBEsol": 0.14, "RPBE": 0.13}, "r²SCAN's_range": [0.11, 0.17], "r²SCAN's_standard_error": 0.03, "methods'_agreement_beyond_0.05_eV": {"on_each_member's_sign": {"agree": 2, "disagree": 0}, "on_each_pair's_order": {"agree": 0, "disagree": 0, "too_close_to_tell": 1}}}}, "on_Zr_sites": {"substitution_energy_eV": {"count": 2, "mean": {"r²SCAN": 0.51, "PBEsol": 0.55, "RPBE": 0.53}, "r²SCAN's_range": [0.35, 0.67], "r²SCAN's_standard_error": 0.16, "methods'_agreement_beyond_0.05_eV": {"on_each_member's_sign": {"agree": 2, "disagree": 0}, "on_each_pair's_order": {"agree": 1, "disagree": 0}}}, "binding_to_the_vacancy_eV": null, "barrier_eV": null, "activation_over_the_host's_own_atom_eV": null}}, "hops": [{"hop": 1, "cell": 1, "between_sites_of": "Ni", "barrier_eV": {"r²SCAN": 0.19, "PBEsol": 0.21, "RPBE": 0.19}, "end_over_start_eV": {"r²SCAN": -0.31, "PBEsol": -0.31, "RPBE": -0.27}, "substitution_energy_eV": {"r²SCAN": 0.78, "PBEsol": 0.85, "RPBE": 0.8}, "binding_to_the_vacancy_eV": {"r²SCAN": -0.15, "PBEsol": -0.17, "RPBE": -0.18}, "activation_over_the_host's_own_atom_eV": {"r²SCAN": 0.17, "PBEsol": 0.14, "RPBE": 0.15}, "barrier_of_the_host's_own_atom_eV": {"r²SCAN": 0.18, "PBEsol": 0.24, "RPBE": 0.22}, "vacancy's_formation_energy_with_no_guest_eV": {"r²SCAN": 1.71, "PBEsol": 1.78, "RPBE": 1.68}, "log10_of_the_hop's_rate_per_s": {"100 °C": {"r²SCAN": 10.3, "PBEsol": 10.0, "RPBE": 10.3, "spread": 0.3}, "400 °C": {"r²SCAN": 11.7, "PBEsol": 11.6, "RPBE": 11.7, "spread": 0.1}}, "in_r²SCAN": {"with_no_vacancy": {"distance_from_the_site_Å": 0.3, "neighbours": {"Ni": {"count": 2, "shortest_Å": 2.29, "mean_Å": 2.38}, "Zr": {"count": 7, "shortest_Å": 2.63, "mean_Å": 2.79}}, "charge_e": null, "moment_μB": 0.0}, "at_the_start": {"neighbours": {"Ni": {"count": 1, "shortest_Å": 2.5, "mean_Å": 2.5}, "Zr": {"count": 7, "shortest_Å": 2.61, "mean_Å": 2.74}}, "charge_e": null, "moment_μB": 0.0, "atoms_near": "Ni -1.50 -1.65 1.13; Zr 0.92 -2.41 -0.44; Zr -1.22 0.61 2.24; Zr 2.43 -0.13 1.03; Zr -1.85 -1.27 -1.42; Zr 0.86 2.65 0.44; Zr -0.79 1.67 -2.24; Zr 1.97 0.08 -2.18; Zr 0.53 -2.11 2.65"}, "at_the_top": {"neighbours": {"Ni": {"count": 1, "shortest_Å": 2.46, "mean_Å": 2.46}, "Zr": {"count": 6, "shortest_Å": 2.65, "mean_Å": 2.73}}, "charge_e": null, "moment_μB": 0.0, "cell's_moment_μB": 0.8, "atoms_near": "Ni -1.34 -1.75 1.07; Zr 0.97 -2.41 -0.52; Zr -0.91 0.32 2.49; Zr 2.54 -0.19 0.85; Zr -1.80 -1.30 -1.50; Zr 0.93 2.60 0.35; Zr -0.69 1.63 -2.32; Zr 2.06 0.01 -2.40; Zr 0.79 -2.28 2.59"}, "moving_most_across_the_top": "Zr, 3.9 Å from the guest", "at_the_end": {"neighbours": {"Ni": {"count": 1, "shortest_Å": 2.49, "mean_Å": 2.49}, "Zr": {"count": 7, "shortest_Å": 2.57, "mean_Å": 2.72}}, "charge_e": null, "moment_μB": 0.0}, "jump_Å": 2.47, "neighbours_left_behind": 4, "other_atoms_that_moved_over_1_Å": [], "band": [[0.0, 0.0], [0.1, 0.16], [0.2, 0.18], [0.6, 0.08], [0.9, -0.07], [1.0, 0.14], [1.8, -0.09], [2.1, -0.1], [2.3, -0.19], [2.5, -0.35]], "moved_with_spin": false, "rise_in_the_cell's_pressure_from_start_to_top_GPa": 0.1, "estimated_change_at_a_relaxed_volume_eV": {"barrier": 0.0}}}, {"hop": 2, "cell": 1, "between_sites_of": "Zr", "no_barrier": "Beside this guest, a host atom (Zr) moved into the vacancy, so the guest doesn't make this hop.", "no_binding": "The vacancy didn't stay open beside this guest.", "substitution_energy_eV": {"r²SCAN": 0.67, "PBEsol": 0.7, "RPBE": 0.68}, "barrier_of_the_host's_own_atom_eV": {"r²SCAN": 0.15, "PBEsol": 0.15, "RPBE": 0.18}, "vacancy's_formation_energy_with_no_guest_eV": {"r²SCAN": 2.95, "PBEsol": 3.17, "RPBE": 2.8}, "in_r²SCAN": {"with_no_vacancy": {"distance_from_the_site_Å": 0.4, "neighbours": {"Ni": {"count": 4, "shortest_Å": 2.38, "mean_Å": 2.43}, "Zr": {"count": 5, "shortest_Å": 2.89, "mean_Å": 2.97}}, "charge_e": null, "moment_μB": 0.0}, "at_the_start": {"neighbours": {"Ni": {"count": 4, "shortest_Å": 2.21, "mean_Å": 2.38}, "Zr": {"count": 5, "shortest_Å": 2.88, "mean_Å": 2.97}}, "charge_e": null, "moment_μB": 0.0, "atoms_near": "Ni -2.20 0.19 0.01; Ni 1.96 0.44 1.06; Ni 1.00 2.21 -0.54; Ni -1.33 -2.07 -0.74; Ni 0.77 -1.82 -1.85; Zr -0.99 -0.13 -2.70; Zr 1.80 -2.15 0.77; Zr 2.46 0.20 -1.57; Zr 0.29 0.08 3.01; Zr -1.58 2.65 -0.12; Zr -1.98 -1.93 1.71"}}}, {"hop": 3, "cell": 2, "between_sites_of": "Zr", "no_barrier": "Beside this guest, a host atom (Zr) moved into the vacancy, so the guest doesn't make this hop.", "no_binding": "The vacancy didn't stay open beside this guest.", "substitution_energy_eV": {"r²SCAN": 0.35, "PBEsol": 0.39, "RPBE": 0.38}, "barrier_of_the_host's_own_atom_eV": {"r²SCAN": 0.14, "PBEsol": 0.2, "RPBE": 0.16}, "vacancy's_formation_energy_with_no_guest_eV": {"r²SCAN": 1.67, "PBEsol": 1.68, "RPBE": 1.5}, "in_r²SCAN": {"with_no_vacancy": {"distance_from_the_site_Å": 0.4, "neighbours": {"Ni": {"count": 5, "shortest_Å": 2.27, "mean_Å": 2.43}, "Zr": {"count": 4, "shortest_Å": 2.68, "mean_Å": 2.81}}, "charge_e": null, "moment_μB": 0.0}, "at_the_start": {"neighbours": {"Ni": {"count": 5, "shortest_Å": 2.17, "mean_Å": 2.38}, "Zr": {"count": 4, "shortest_Å": 2.69, "mean_Å": 2.82}}, "charge_e": null, "moment_μB": 0.0, "atoms_near": "Ni 1.91 0.85 -0.57; Ni -0.24 1.93 -1.28; Ni 0.10 -1.83 1.52; Ni 1.29 0.35 2.00; Ni 0.40 -0.12 -2.60; Zr 0.24 -2.35 -1.28; Zr -0.04 2.31 1.45; Zr -2.22 -0.06 -1.84; Zr -2.14 -0.65 1.96; Zr 2.62 -1.64 0.95; Ni -2.38 -2.25 -0.25"}}}, {"hop": 4, "cell": 3, "between_sites_of": "Ni", "barrier_eV": {"r²SCAN": 0.8, "PBEsol": 0.78, "RPBE": 0.76}, "end_over_start_eV": {"r²SCAN": 0.07, "PBEsol": 0.15, "RPBE": 0.16}, "substitution_energy_eV": {"r²SCAN": 0.97, "PBEsol": 1.01, "RPBE": 0.98}, "binding_to_the_vacancy_eV": {"r²SCAN": 0.09, "PBEsol": 0.05, "RPBE": 0.07}, "activation_over_the_host's_own_atom_eV": {"r²SCAN": 0.11, "PBEsol": 0.14, "RPBE": 0.11}, "barrier_of_the_host's_own_atom_eV": {"r²SCAN": 0.6, "PBEsol": 0.59, "RPBE": 0.57}, "vacancy's_formation_energy_with_no_guest_eV": {"r²SCAN": 1.24, "PBEsol": 1.26, "RPBE": 1.25}, "log10_of_the_hop's_rate_per_s": {"100 °C": {"r²SCAN": 2.1, "PBEsol": 2.3, "RPBE": 2.6, "spread": 0.5}, "400 °C": {"r²SCAN": 7.2, "PBEsol": 7.3, "RPBE": 7.5, "spread": 0.3}}, "in_r²SCAN": {"with_no_vacancy": {"distance_from_the_site_Å": 0.0, "neighbours": {"Ni": {"count": 1, "shortest_Å": 2.58, "mean_Å": 2.58}, "Zr": {"count": 7, "shortest_Å": 2.57, "mean_Å": 2.72}}, "charge_e": null, "moment_μB": 0.0}, "at_the_start": {"neighbours": {"Ni": {"count": 1, "shortest_Å": 2.57, "mean_Å": 2.57}, "Zr": {"count": 8, "shortest_Å": 2.55, "mean_Å": 2.73}}, "charge_e": null, "moment_μB": 0.0, "atoms_near": "Zr 2.06 1.05 -1.06; Ni 0.64 2.25 1.07; Zr -1.63 1.20 1.63; Zr -2.35 -1.00 -0.59; Zr 0.84 -2.43 -0.72; Zr 1.81 0.16 2.02; Zr -0.88 2.15 -1.47; Zr -0.82 -1.99 1.94; Zr 0.05 -0.39 -3.02"}, "at_the_top": {"neighbours": {"Zr": {"count": 7, "shortest_Å": 2.55, "mean_Å": 2.72}}, "charge_e": null, "moment_μB": 0.0, "atoms_near": "Zr 0.57 2.27 1.02; Zr -0.93 -0.93 -2.20; Zr -2.43 -0.69 0.65; Zr 0.39 -0.77 2.46; Zr 2.32 -0.08 -1.31; Zr 0.20 2.16 -2.05; Zr -0.49 -2.97 0.29; Ni 2.69 0.69 1.88"}, "moving_most_across_the_top": "the guest", "at_the_end": {"neighbours": {"Ni": {"count": 1, "shortest_Å": 2.36, "mean_Å": 2.36}, "Zr": {"count": 7, "shortest_Å": 2.57, "mean_Å": 2.7}}, "charge_e": null, "moment_μB": 0.0}, "jump_Å": 3.47, "neighbours_left_behind": 6, "other_atoms_that_moved_over_1_Å": [], "band": [[0.0, 0.0], [0.1, 0.07], [0.7, 0.39], [1.3, 0.58], [1.9, 0.68], [2.5, 0.83], [3.2, 0.52], [3.4, 0.37], [3.5, 0.24], [3.5, 0.14]], "moved_with_spin": false, "rise_in_the_cell's_pressure_from_start_to_top_GPa": 0.19, "estimated_change_at_a_relaxed_volume_eV": {"barrier": 0.01}}}], "run_times": ["r²SCAN relaxations and elastic bands in our DFT code, for a hop into a vacancy, 3 runs (99 atoms): 35 to 52 s each on one H200.", "searches for lower electronic states, and single points in r²SCAN, PBEsol and RPBE, in our DFT code, 7 runs (99 to 100 atoms): 38 to 144 s each on one H200.", "a search for paths on the learned potential PET-MAD-S 1.6, 4 runs (99 atoms): 543 to 625 s each on 4 vCPUs (AMD EPYC).", "r²SCAN relaxations and elastic bands in our DFT code, for a hop into a vacancy, 5 runs (99 atoms): 28 to 71 s each on one H100.", "searches for lower electronic states, and single points in r²SCAN, PBEsol and RPBE, in our DFT code, 8 runs (99 to 100 atoms): 43 to 176 s each on one H100.", "r²SCAN relaxations in our DFT code, of a guest on the host's site, 4 runs (100 atoms): 217 to 235 s each on 8 vCPUs (AMD EPYC 9755).", "r²SCAN relaxation of an element's crystal in our DFT code, 3 runs (1 to 2 atoms): 7 to 12 s each on 8 vCPUs (AMD EPYC).", "PBEsol relaxation of an element's crystal in our DFT code, 3 runs (1 to 2 atoms): 6 to 8 s each on 8 vCPUs (AMD EPYC).", "RPBE relaxation of an element's crystal in our DFT code, 3 runs (1 to 2 atoms): 6 to 9 s each on 8 vCPUs (AMD EPYC)."]}